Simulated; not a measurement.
{"formula": "La2Pt4GaSn3", "space_group": "P-4m2", "property": "optical response and colour of a metal", "method": {"name": "r²SCAN", "program": "dft", "known_error": "In our tests on 21 metals, its reflectance near 633 nm missed the measured one by 4 percentage points in the median, but by 19 to 28 in copper, TiN and AuAl₂, and in an earlier test by 38 in VN."}, "notes": ["The spectrum is that of independent particles, without local fields or spin–orbit coupling. The free electrons' damping isn't calculated, but taken as 0.1 eV. The transitions between bands are smeared by 0.1 eV, and their lifetimes, which would smooth peaks and dips, are left out.", "A reflectance is a flat surface's at normal incidence, and the colour is that of its mirror reflection in daylight. They and ε are means over polarisations. The film is free-standing and has that mean ε, and the sunlight is AM1.5G. The sphere is far smaller than the wavelength, and a value for a range is a mean over photon energy. The dip is the lowest clear local minimum from 390 to 750 nm, and its place is only rough.", "r²SCAN misplaces the f levels of La, so the transitions from or to them are unreliable.", "The lowest plasmon is taken as the first energy at which ε₁ rises through zero with an ε₂ under 2, or under 5 if that zero is sharp. The strongest peak of energy loss can lie far higher. Over 8 eV ε₁ often grazes zero, so the plasmon can be many eV wide, and another zero could have counted. Its energy hasn't been tested against measurement."], "values": {"unscreened_plasma_energy_of_free_electrons_eV": 4.17, "least_unscreened_plasma_energy_over_polarisations_eV": 2.33, "polarisation_of_plasmon_and_onset": "across c", "lowest_plasmon_eV": 12.96, "interband_onset_eV": null, "reflectance_percent": {"450 nm": 38, "550 nm": 48, "633 nm": 50, "650 nm": 53}, "permittivity_at_633_nm": {"ε1": -2.1, "ε2": 12}, "dip_in_reflectance": {"wavelength_nm": 400, "reflectance_percent": 32}, "interband_ε2": {"0.5 eV": 72, "0.75 eV": 42, "1 eV": 30, "1.25 eV": 19, "1.5 eV": 15, "2 eV": 12, "3 eV": 7.4, "5 eV": 7.7}, "plasmonic_quality_−ε1/ε2_at_633_nm": 0.18, "colour_CIELAB": {"L*": 75, "a*": -4, "b*": 10, "C*": 11}, "sunlight_absorbed_by_an_opaque_piece_percent": 42, "daylight_through_a_10_nm_film_percent": 35, "width_of_hyperbolic_range_eV": 0.0, "absorption_of_a_small_sphere_in_water_um2_per_um3": {"400 to 700 nm": 23, "700 to 1350 nm": 6.9}, "mean_interband_ε2_from_800_to_2500_nm": 33}, "structure": {"cell": {"a": 4.561, "c": 10.577}, "sites": [["La", "2g", 0, 0.5, 0.2541], ["Pt", "1a", 0, 0, 0], ["Pt", "1b", 0.5, 0.5, 0], ["Pt", "2g", 0, 0.5, 0.6227], ["Ga", "1c", 0.5, 0.5, 0.5], ["Sn", "1d", 0, 0, 0.5], ["Sn", "2g", 0, 0.5, 0.8695]], "relaxed_in": "r²SCAN", "starting_structure": "a calculated one from the Alexandria database"}, "ground_state": {"method": "r²SCAN", "program": "dft", "energy_above_hull_meV_per_atom": 21, "magnetic_order": "none"}, "notes_on_the_results": {"notes": ["The free electrons' plasma energy is 4.17 eV (4.8 across c and 2.3 along c). The plasmon is given for light polarised across c, where the crystal conducts best. That polarisation's ε₁ first rises through zero at 2.88 eV, but with an ε₂ of 7.7 that is too damped to count as a plasmon. The lowest zero that is sharp, or has little loss, is the plasmon at 12.96 eV.", "Up to 8 eV, the mean ε₂ of the transitions between bands has a local peak of 11 at 3.9 eV. For light polarised across c, the ε₂ of the transitions between bands is already over 1 at 0.3 eV, the lowest energy that is looked at, so no onset is given. A clear window, in which it stays under 1 just above the plasmon, is looked for only where the plasmon lies under 5 eV.", "Between 0.5 and 5 eV, a small sphere of it in water absorbs with its most prominent peak at 2.72 eV, where its cross-section for each volume is 30 μm² per μm³ and ε is −1.3 + 8.3i for the polarisation that absorbs most. By 5 eV that cross-section has risen further, to 61. The sphere's plasmon needs ε₁ near −3.5 and a small ε₂.", "From 5.15 eV to 6.05 eV, ε₁ is negative for one polarisation and positive for another, and that is the widest of several such stretches. But to count as hyperbolic it has to be larger in size than ε₂ in both, and no such range is 0.05 eV wide. Within that stretch it comes nearest at 5.48 eV, where ε is 0.96 + 6.7i across c and −2.4 + 7.9i along c."]}, "run_times": {"this_property": ["r²SCAN single point with independent-particle optics (10 atoms, 256 k-points, 128-point k-mesh for the optics, 185 bands, k·p interpolation between the k-points): 2.6 min on 4 vCPUs (AMD EPYC)."]}}